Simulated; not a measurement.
{"material": "an amorphous solid of 5.0% Ga, 25.0% Ge, 70.0% Se by atoms", "nominal_atomic_percent": {"Ga": 5.0, "Ge": 25.0, "Se": 70.0}, "how_its_cells_were_made": "A learned potential (a NEP) cooled 6 melts of about 100 atoms (starting temperature 1200 K) at 0.7 K/ps, under 0.3 GPa, and another, PET-MAD, annealed them. VASP, in r²SCAN+rVV10 without spin, then relaxed each glass's atoms and volume at 0 K. The melts were cooled under a load, which was chosen to bring six trial glasses near their measured densities. So fast a quench leaves more disorder than a real glass has, and the composition may really crystallise or unmix.", "cell": "Number 6 of 6. One cell's values scatter about the glass's.", "atoms_in_the_cell": {"Ga": 6, "Ge": 25, "Se": 71}, "structure": {"method": "A learned potential's quench, last relaxed in r²SCAN+rVV10 by our DFT code.", "cubic_cell_side_angstrom": 14.61, "positions_angstrom": {"Ga": [[10.95, 8.1, 11.68], [1.28, 11.9, 8.09], [12.94, 11.57, 0.91], [9.08, 13.8, 5.56], [7.69, 2.26, 5.38], [5.6, 6.31, 13.34]], "Ge": [[11.4, 12.31, 4.09], [8.58, 0.38, 13.09], [3.93, 8.38, 11.7], [11.13, 6.27, 3.71], [11.45, 14.0, 7.59], [11.01, 4.49, 10.96], [1.73, 8.52, 8.73], [3.78, 10.26, 6.26], [1.8, 2.55, 5.11], [1.18, 2.13, 2.13], [2.55, 2.88, 8.08], [13.73, 6.47, 10.54], [5.56, 9.59, 3.17], [8.7, 3.48, 8.12], [0.13, 0.04, 8.86], [13.2, 9.15, 3.54], [11.95, 0.32, 0.7], [12.43, 3.45, 2.23], [0.47, 13.05, 14.01], [2.89, 0.37, 13.67], [3.68, 10.66, 0.22], [5.71, 4.38, 7.63], [9.13, 10.67, 10.34], [5.84, 2.01, 14.19], [2.1, 9.1, 3.12]], "Se": [[9.44, 11.47, 5.03], [5.2, 9.69, 13.31], [8.84, 5.56, 3.57], [10.98, 12.22, 10.36], [8.02, 2.63, 13.64], [11.16, 8.48, 4.53], [2.2, 9.66, 10.79], [5.01, 5.09, 5.46], [12.58, 1.06, 8.86], [9.81, 8.58, 9.61], [6.12, 3.58, 4.08], [1.06, 6.3, 9.19], [6.42, 12.76, 11.02], [3.56, 8.08, 7.24], [10.9, 12.65, 1.74], [0.81, 3.87, 6.79], [10.23, 5.96, 12.6], [10.38, 9.61, 13.51], [13.0, 3.27, 4.56], [14.09, 2.75, 0.62], [1.64, 9.6, 0.8], [7.13, 11.41, 9.26], [6.41, 5.42, 0.73], [7.54, 0.25, 4.2], [0.43, 13.73, 6.73], [10.87, 14.58, 13.06], [6.01, 10.26, 5.4], [4.54, 1.28, 12.29], [7.44, 13.38, 14.45], [5.05, 11.56, 1.92], [7.13, 6.94, 11.69], [0.41, 7.69, 4.01], [3.98, 4.47, 9.2], [2.36, 11.03, 4.49], [3.08, 0.86, 1.35], [7.68, 0.14, 10.86], [8.5, 10.68, 12.65], [14.09, 4.95, 12.39], [3.59, 1.6, 6.37], [3.31, 6.42, 12.86], [12.08, 5.71, 1.61], [2.81, 12.48, 13.34], [12.77, 3.12, 11.83], [0.2, 12.94, 1.71], [13.0, 9.21, 1.21], [13.49, 11.29, 4.57], [7.66, 8.81, 2.46], [7.64, 5.62, 8.22], [6.04, 0.2, 1.1], [9.85, 3.07, 6.13], [4.73, 3.75, 0.74], [0.62, 0.8, 4.0], [6.67, 2.15, 7.69], [13.31, 8.53, 11.49], [3.68, 11.94, 7.85], [2.19, 3.96, 3.25], [4.05, 7.78, 3.04], [0.56, 12.79, 10.22], [12.56, 5.43, 5.37], [0.67, 0.59, 12.96], [12.02, 5.58, 9.13], [1.7, 1.61, 9.85], [0.16, 9.81, 7.63], [9.13, 14.26, 7.89], [13.32, 11.83, 13.14], [11.97, 11.78, 8.29], [9.6, 2.74, 10.16], [7.87, 7.47, 4.42], [10.59, 2.01, 1.89], [11.57, 14.48, 5.14], [5.59, 7.83, 10.11]]}}, "density": {"method": "The volume that VASP's r²SCAN+rVV10 gave after the learned potential's quench.", "known_error": "It was about 4% under the measured density in 32 chalcogenide glasses and films.", "g_per_cm3": 4.18}, "thermal_conductivity": {"method": "Calculated by the harmonic theory of Allen and Feldman, in r²SCAN+rVV10 without spin, by our plane-wave PAW DFT code. That relaxed the cell's atoms again at its volume, to 0.003 eV/Å, and found its force constants by perturbation theory, at 420 eV and Γ. They were interpolated to 4×4×4 wavevectors. The long-ranged forces of the Born charges are left out in this cell, where the filled and empty levels at that k-point, which may be a defect's, lie within 0.5 eV, and the levels there are smeared by 0.05 eV. A mode's diffusivity sums its couplings to the others by the heat flux, and we gave that sum's delta function a Gaussian's standard deviation of 0.39 meV, which is four spacings of the lower half of the modes. The modes have Bose–Einstein statistics, and the structure is frozen at every temperature. Anharmonicity, the long free paths of sound waves, any electrons' heat and a film's interfaces are left out.", "known_error": "It usually reads low, and it failed its check on changes. For about 35 chalcogenide glasses and films at room temperature, it gave a median of about 0.75 of the measured value, and 0.6 to 1.15 for eight in ten. Most bulk selenides read about 0.7, as did Ge₂Sb₂Te₅, the best-measured film, while one laboratory's films and two Te-rich glasses mostly read high. It followed the changes among bulk Ge–Ga–Se glasses, but among like tellurides it did worse than assuming none. Other temperatures are unchecked, and many such glasses soften or crystallise below 600 K.", "at_300_k_w_per_m_k": 0.137, "along_x_y_and_z_at_300_k_w_per_m_k": [0.159, 0.134, 0.117], "by_temperature_w_per_m_k": {"100 K": 0.122, "150 K": 0.13, "200 K": 0.134, "250 K": 0.135, "300 K": 0.137, "400 K": 0.138, "500 K": 0.138, "600 K": 0.139}}, "run_times": ["r²SCAN+rVV10 relaxation, perturbation theory and Allen–Feldman sums in our DFT code (102 atoms): 3,440 s on 16 vCPUs (AMD EPYC)."]}